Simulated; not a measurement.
{"formula": "HfMnRh4Zn2", "space_group": "P4/mmm", "property": "plasma frequency and Fermi velocity", "method": {"name": "r²SCAN", "program": "The DFT code and BoltzTraP2 26.3.1", "known_error": "In our tests on 28 metals, its plasma frequencies missed the measured ones by 13% in the median and were mostly too high, most of all in the magnets Fe and FeSn, at 1.7 and 2.6 times the measured."}, "notes": ["BoltzTraP2 interpolated the bands from 2662 irreducible k-points. The sums over the Fermi surface are at 300 K, without spin–orbit coupling, averaged over magnetic domains. The plasma frequency is Drude's, unscreened. All electrons are taken to have one mean free path λ, which isn't calculated. Correlations that make electrons heavier are left out.", "These are the figures of the magnetic order that is given, and can change much with that order.", "The remaining notes are on the crystal's structure and ground state.", "r²SCAN can give a metal moments that are too large, or that the real one lacks, and can choose the wrong order."], "values": {"plasma_frequency_eV": 3.16, "rms_fermi_velocity_1e5_m_per_s": 3.44, "resistivity_times_mean_free_path_1e-16_ohm_m2": 18.0, "lowest_plasma_frequency_eV": 2.96, "highest_plasma_frequency_eV": 3.25, "resistivity_times_mean_free_path_along_best_axis_1e-16_ohm_m2": 16.7, "resistivity_times_mean_free_path_along_worst_axis_1e-16_ohm_m2": 21.4}, "structure": {"cell": {"a": 4.327, "c": 6.121}, "sites": [["Hf", "1a", 0, 0, 0], ["Mn", "1d", 0.5, 0.5, 0.5], ["Rh", "4i", 0, 0.5, 0.2585], ["Zn", "1b", 0, 0, 0.5], ["Zn", "1c", 0.5, 0.5, 0]], "relaxed_in": "r²SCAN", "starting_structure": "a calculated one from the Open Quantum Materials Database"}, "ground_state": {"method": "r²SCAN", "program": "dft", "energy_above_hull_meV_per_atom": 0, "magnetic_order": "antiferromagnetic"}, "notes_on_the_results": {"notes": ["The plasma frequency is 3.25 eV in the ab plane and 2.96 along c, with a root mean square of 3.16. On their own k-mesh, these sums have 0.46 states per eV and atom at the Fermi level.", "The resistivity times λ is 16.7 × 10⁻¹⁶ Ω m² in the ab plane and 21.4 along c, with a harmonic mean of 18.0."]}, "run_times": {"this_property": ["r²SCAN single point with band energies, 17 runs (16 atoms, 384 k-points, spin-polarised): from 32 s (bands at 64 k-points) to 1.8 min (bands at 380 k-points) on 16 vCPUs (AMD EPYC), summing to 23 min.", "BoltzTraP2, band interpolation and Boltzmann transport, 5 runs (16 atoms, 16 bands): from 4 s (64 irreducible k-points) to 48 s (2,662 irreducible k-points) on 4 vCPUs (AMD EPYC), summing to 72 s.", "Together these used 6.3 vCPU-hours."]}}